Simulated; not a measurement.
{"formula": "Sc3Si2", "space_group": "P4/mbm", "property": "plasma frequency and Fermi velocity", "method": {"name": "r²SCAN", "program": "The DFT code and BoltzTraP2 26.3.1", "known_error": "In our tests on 28 metals, its plasma frequencies missed the measured ones by 13% in the median and were mostly too high, most of all in the magnets Fe and FeSn, at 1.7 and 2.6 times the measured."}, "notes": ["BoltzTraP2 interpolated the bands from 1736 irreducible k-points. The sums over the Fermi surface are at 300 K, without spin–orbit coupling. The plasma frequency is Drude's, unscreened. All electrons are taken to have one mean free path λ, which isn't calculated. Correlations that make electrons heavier are left out.", "These are the figures of the magnetic order that is given, and can change much with that order."], "caution": "The crystal's structure or ground state is in some doubt; see the notes after the results.", "values": {"plasma_frequency_eV": 2.62, "rms_fermi_velocity_1e5_m_per_s": 2.61, "resistivity_times_mean_free_path_1e-16_ohm_m2": 20.5, "lowest_plasma_frequency_eV": 2.27, "highest_plasma_frequency_eV": 2.79, "resistivity_times_mean_free_path_along_best_axis_1e-16_ohm_m2": 18.5, "resistivity_times_mean_free_path_along_worst_axis_1e-16_ohm_m2": 26.2, "spin_polarisation_of_current_percent": 27}, "structure": {"cell": {"a": 7.011, "c": 3.944}, "sites": [["Sc", "2a", 0, 0, 0], ["Sc", "4h", 0.1745, 0.6745, 0.5], ["Si", "4g", 0.3781, 0.8781, 0]], "relaxed_in": "r²SCAN", "starting_structure": "a calculated one from the Open Quantum Materials Database"}, "ground_state": {"method": "r²SCAN", "program": "dft", "energy_above_hull_meV_per_atom": 54, "magnetic_order": "ferromagnetic", "kind_of_order_is_decided_in_this_method": false}, "notes_on_the_results": {"notes": ["The plasma frequency is 2.79 eV in the ab plane and 2.27 along c, with a root mean square of 2.62.", "The resistivity times λ is 18.5 × 10⁻¹⁶ Ω m² in the ab plane and 26.2 along c, with a harmonic mean of 20.5.", "The mean plasma frequency is 2.09 eV for the majority spin and 1.58 eV for the minority spin, which add in squares. In these sums the two spins have 0.40 and 0.34 states per eV and atom, with root-mean-square velocities of 2.84 and 2.32 × 10⁵ m/s. With one relaxation time, the current's spin polarisation is 27%, in favour of the majority spin.", "The remaining notes are on the crystal's structure and ground state.", "The magnetic order is undecided, since the lowest states are too close to rank with confidence. DFT often gives a metal weak moments that the real one lacks, so this one's may not be real."]}, "run_times": {"this_property": ["r²SCAN single point with band energies, 10 runs (10 atoms, 448 k-points, spin-polarised): from 12 s (bands at 120 k-points) to 31 s (bands at 868 k-points) on 16 vCPUs, summing to 3.8 min.", "BoltzTraP2, band interpolation and Boltzmann transport, 5 runs (10 atoms, 17 bands): from 3 s (54 irreducible k-points) to 30 s (1,736 irreducible k-points) on 4 vCPUs (AMD EPYC), summing to 49 s.", "Together these used 64 vCPU-minutes."]}}